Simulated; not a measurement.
{"formula": "La2Rh3IrSb4", "space_group": "P-4m2", "property": "plasma frequency and Fermi velocity", "method": {"name": "r²SCAN", "program": "The DFT code and BoltzTraP2 26.3.1", "known_error": "In our tests on 28 metals, its plasma frequencies missed the measured ones by 13% in the median and were mostly too high, most of all in the magnets Fe and FeSn, at 1.7 and 2.6 times the measured."}, "notes": ["BoltzTraP2 interpolated the bands from 605 irreducible k-points. The sums over the Fermi surface are at 300 K, without spin–orbit coupling. The plasma frequency is Drude's, unscreened. All electrons are taken to have one mean free path λ, which isn't calculated. Correlations that make electrons heavier are left out.", "These are the figures of the magnetic order that is given, and can change much with that order.", "The remaining notes are on the crystal's structure and ground state.", "The magnetic orders were compared without spin–orbit coupling, which is strong on Rh, and can change which is lowest."], "caution": "The crystal's structure or ground state is in some doubt; see the notes after the results.", "structure": {"cell": {"a": 4.558, "c": 10.483}, "sites": [["La", "2g", 0, 0.5, 0.2461], ["Rh", "1a", 0, 0, 0], ["Rh", "2g", 0, 0.5, 0.6212], ["Ir", "1b", 0.5, 0.5, 0], ["Sb", "1c", 0.5, 0.5, 0.5], ["Sb", "1d", 0, 0, 0.5], ["Sb", "2g", 0, 0.5, 0.8679]], "relaxed_in": "r²SCAN", "starting_structure": "a calculated one from the Alexandria database"}, "values": {"plasma_frequency_eV": 3.59, "rms_fermi_velocity_1e5_m_per_s": 4.33, "resistivity_times_mean_free_path_1e-16_ohm_m2": 17.8, "lowest_plasma_frequency_eV": 2.73, "highest_plasma_frequency_eV": 3.95, "resistivity_times_mean_free_path_along_best_axis_1e-16_ohm_m2": 15.1, "resistivity_times_mean_free_path_along_worst_axis_1e-16_ohm_m2": 27.8, "spin_polarisation_of_current_percent": 7}, "ground_state": {"method": "r²SCAN", "program": "dft", "energy_above_hull_meV_per_atom": 16, "magnetic_order": "ferromagnetic", "kind_of_order_is_decided_in_this_method": false}, "notes_on_the_results": {"notes": ["The plasma frequency is 3.95 eV in the ab plane and 2.73 along c, with a root mean square of 3.59.", "The resistivity times λ is 15.1 × 10⁻¹⁶ Ω m² in the ab plane and 27.8 along c, with a harmonic mean of 17.8.", "The mean plasma frequency is 2.62 eV for the majority spin and 2.44 eV for the minority spin, which add in squares. In these sums the two spins have 0.31 and 0.26 states per eV and atom, with root-mean-square velocities of 4.31 and 4.36 × 10⁵ m/s. With one relaxation time, the current's spin polarisation is 7%, in favour of the majority spin.", "The remaining notes are on the crystal's structure and ground state.", "The magnetic order is undecided, since the lowest states are too close to rank with confidence. DFT often gives a metal weak moments that the real one lacks, so this one's may not be real."]}, "run_times": {"this_property": ["r²SCAN single point with band energies, 7 runs (10 atoms, 512 k-points, spin-polarised): from 27 s (bands at 42 k-points) to 1.8 min (bands at 605 k-points) on 16 vCPUs (AMD EPYC), summing to 7.4 min.", "BoltzTraP2, band interpolation and Boltzmann transport, 4 runs (10 atoms): from 5 s (13 bands, 42 irreducible k-points) to 8 s (14 bands, 605 irreducible k-points) on 4 vCPUs (AMD EPYC), summing to 26 s.", "Together these used 2.0 vCPU-hours."]}}